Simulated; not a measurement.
{"property": "binding of a point defect to a dislocation", "host": "GaP", "host_structure": "zinc-blende", "dislocation": "90° Shockley partial", "burgers_vector": "1/6⟨112⟩, 2.23 Å long", "line": "⟨110⟩", "glide_plane": "{111}", "core": "Ga core", "form": "glide set, with the double-period reconstruction", "defect": "As in place of Ga", "series": ["Substitutes for Ga, and its vacancy, at the 90° Shockley partial (Ga core; double period) in GaP, by defect", "As in place of Ga at the dislocations of GaP, by dislocation"], "definition": "The defect's energy in the perfect crystal less that at its best place found at the core, each over the same cell without it, so that a positive value means attraction. The defect is defined by the atoms added and removed, and may take any shape. The main value has the Fermi level at the middle of each method's own gap, and on each side the charge that HSE06 makes stable there, among those found. The cores' own bands keep their filling.", "cell": "A periodic cell of 576 atoms, 15.4 Å long along the line, has two straight dislocations of opposite sign, joined by a ribbon of intrinsic stacking fault. Each lies 19 Å from the nearest other, and the cell was strained to cancel its mean stress, except along the line. The two cores are chemically unlike, and can carry opposite charges, which shifts each one's electrostatic potential. One dislocation takes the defect.", "method": "Plane-wave PAW DFT in our DFT code, at 0 K, with no vibrations or spin–orbit coupling. Every run has a cutoff of 330 eV (the middle of its fade, and below the program's default for many elements) and Gaussian smearing of 0.01 eV. r²SCAN relaxed the structures, at its own lattice. The values in HSE06 and a dielectric-dependent r²SCAN hybrid (10.7% exact exchange, which is 1/ε∞ in r²SCAN) are single points on those. Each supercell's energy follows our DFT code's search for lower electronic states, magnetic ones included. The reference is a perfect supercell of 576 atoms with the same length along the line. Forces are under 0.02 eV/Å, at the k-point (¼, ¼, ¼). Charged cells have Kumagai and Oba's correction, with r²SCAN's static permittivity (a mean of 11.4), and the two cells are aligned by the potential at the atoms farthest from the cores. A charge counts only where our own test finds its carriers bound to the defect, and not spread through the cell or along a core. A carrier that only a hybrid's own relaxation would trap is missed.", "search": "At the core the learned potential PET-MAD made 64 relaxations, from unlike sites and from random leaps. At each charge of the main search another learned potential relaxed 44 starts. DFT relaxed 23 structures: the lowest of those and some sites picked for their strain or bonding, and at other charges its own lowest and some with a bond opened. The perfect crystal was searched likewise, with 13 in DFT.", "known_errors": "This kind of calculation missed its small check against measurements. In Si, r²SCAN binds neutral O 44% and neutral B 90% more strongly than measured, and neutral Au 53% more weakly, though measurements average over sites. A weaker check of sites, mostly against images of nitride alloys, passed with 9 of 10: in eight cases in GaN, AlN and diamond (four from one experiment) r²SCAN puts the solute on the observed side of the core, as its size alone would, and in GaN it picks the dislocation that gathers more Al, but not the one that gathers more Mg. Binding energies in other hosts, and the charge levels, are unchecked. In 15 repeats, a cell with 1.8 times the atoms changed r²SCAN's binding by 0.025 eV (3%) on average, and by up to 0.08 eV (20%) for a charged dopant in GaAs. In 5, a longer line changed it by 0.016 eV (1%) on average. In 29 random cases, two searches from different seeds, one twice as wide and neither with exchanges of atoms, gave main values within 0.05 eV in 25. For a vacancy and an interstitial in SiC they differed by 0.6 and 0.7 eV (19 and 66%). In 6 cases the energy at some charge differed by over 0.1 eV, so the other charges and the levels are less sure. On 67 bindings in 14 semiconductors, r²SCAN in VASP differed by 0.024 eV (2%) on average, and at most by 0.18 eV (43%), for Cu in InP. That leaves out five in which VASP ended in another spin state, and those in which it gave no value. In 58 tests of r²SCAN, PBEsol and RPBE on small cells, these settings gave forces within 0.5% of those at 600 eV with the default cores.", "doubts": ["A charged defect's binding here includes the electrostatic potential of a charged line, which depends on the distance to the other core, and in a real crystal on its screening."], "charge": {"at_the_core": 2, "in_the_perfect_crystal": 1}, "binding_energy_eV": {"r²SCAN": 1.7, "HSE06": 1.91, "dielectric-dependent r²SCAN hybrid": 1.84}, "agreement": "All find attraction. They span 0.21 eV, or 12% of their mean size.", "by_charge": {"+3": {"r²SCAN at the core": "3 P at 2.34–2.39 Å, 1.0 μB, but not stable while the clean core is neutral, so the core itself may hold these carriers", "r²SCAN in the perfect crystal": "not calculated"}, "+2": {"r²SCAN at the core": "3 P at 2.35–2.39 Å, 0.0 μB", "r²SCAN in the perfect crystal": "4 P at 2.36 Å, 0.0 μB", "binding_eV": {"r²SCAN": 2.19, "HSE06": 2.23}}, "+1": {"r²SCAN at the core": "3 P + 1 Ga at 2.32–2.71 Å, 1.0 μB", "r²SCAN in the perfect crystal": "4 P at 2.44–2.45 Å, 1.0 μB", "binding_eV": {"r²SCAN": 1.75, "HSE06": 1.81}}, "0": {"r²SCAN at the core": "3 P + 1 Ga at 2.32–2.88 Å, 0.0 μB", "r²SCAN in the perfect crystal": "4 P at 2.50–2.52 Å, 0.0 μB", "binding_eV": {"r²SCAN": 1.45, "HSE06": 1.55}}, "−1": {"r²SCAN at the core": "not calculated", "r²SCAN in the perfect crystal": "4 P at 2.47–2.78 Å, 1.0 μB"}, "−2": {"r²SCAN at the core": "changes the other dislocation's bonds, probably by passing carriers to it", "r²SCAN in the perfect crystal": "4 P at 2.45–3.04 Å, 0.0 μB, and metastable, as freeing carriers to a band gains 0.09 eV"}}, "charge_levels": {"about": "Transitions between the charges that count, in eV above the perfect crystal's valence edge, so with no shallow, hydrogen-like ones. HSE06 has only the charges that r²SCAN makes stable in or near its gap, at the core or in the crystal. The core's are given only within the window in which the clean core stays neutral, as judged by the clean array's bands and by opening a bond to trap two carriers.", "r²SCAN": {"crystal's_gap": 1.85, "in_the_perfect_crystal": {"+2/+1": 0.43, "+1/0": 0.87}, "window": [0.45, 1.27], "at_the_core": {"+2/+1": 0.88, "+1/0": 1.16}, "binding_eV_with_the_Fermi_level_at_the_window's_ends": [2.18, 1.45]}, "HSE06": {"crystal's_gap": 2.23, "in_the_perfect_crystal": {"+2/+1": 0.8, "+1/0": 1.19, "0/−1": 2.19}, "window": [0.75, 1.72], "at_the_core": {"+2/+1": 1.22, "+1/0": 1.44}, "binding_eV_with_the_Fermi_level_at_the_window's_ends": [2.23, 1.55]}}, "by_place": {"about": "r²SCAN's binding at each unlike place that it relaxed, with the charge 0 there and in the perfect crystal. It leaves out 2 where the defect didn't hold that charge or the other dislocation changed, which may be lower.", "columns": ["x from the core's middle (Å)", "y", "the clean site's volume (% over the crystal's)", "nearest atoms", "binding (eV)"], "rows": [[-2.7, 0.7, 4.7, "3 P + 1 Ga at 2.32–2.88 Å", 1.45], [2.4, 0.7, 5.8, "3 P + 1 Ga at 2.33–2.88 Å", 1.38], [-0.6, 0.6, 1.6, "3 P + 1 Ga at 2.37–2.77 Å", 1.2], [-0.3, -2.4, 7.1, "4 P at 2.43–2.77 Å", 0.66], [8.8, -8.9, 0.0, "4 P at 2.47–2.55 Å", 0.03, "between the dislocations"]]}, "structures_in_r²SCAN": {"about": "Of the main states. Atoms are given in Å from the guest, with z along the line, and at the core y normal to {111}. The crystal's nearest neighbours are 2.36 Å apart. A Löwdin charge depends on its basis, and suits only a comparison of the two places.", "clean_core": {"period_ang": 7.71, "in_7.71_ang_of_line": {"rings_of_3_4_5_or_7_atoms": {"5": 4, "7": 8}, "atoms_without_their_four_usual_neighbours": {"Ga bonded to 1 Ga and 3 P": 4}}, "shortest_and_longest_bonds_ang": {"Ga–P": [2.31, 2.51], "Ga–Ga": [2.46, 2.46]}, "least_and_greatest_bond_angle_deg": [93, 137]}, "at_the_core": {"ang_from_the_core's_middle": 3.0, "side": "the extra half-plane's (compressed)", "clean_site's_Voronoi_volume_percent_over_the_crystal's": 4.7, "clean_site's_neighbours": {"Ga": 1, "P": 3}, "electron's_potential_energy_at_the_clean_site_over_the_far_atoms'_eV": 0.84, "nearest_atoms": "3 P at 2.35–2.39 Å", "ang_off_its_site": 0.11, "host_atoms_that_moved_over_0.3_bonds": 0, "Lowdin_charge_e": 0.25, "moment_added_to_the_cell_muB": 0.0, "charge_correction_eV": 0.26, "atoms": ["As 0.00 0.00 0.00", "P -1.24 -0.90 1.78", "P -0.46 2.30 -0.15", "P -1.10 -0.88 -1.93", "Ga 2.59 0.05 1.39", "Ga 1.77 3.08 -0.25", "P 3.54 -0.90 -0.47", "Ga -0.15 -0.11 3.75", "Ga -0.70 -3.28 1.76", "Ga -1.52 3.05 1.83", "Ga -3.48 -0.11 1.78", "Ga -0.68 -3.28 -2.01", "Ga -3.40 -0.11 -2.03", "P 0.63 -3.92 -0.13", "Ga -0.13 -0.14 -3.97", "P 2.78 2.33 1.71", "Ga -1.53 3.03 -2.14", "P 2.04 -0.96 3.43", "P 2.83 2.28 -2.19"]}, "in_the_perfect_crystal": {"nearest_atoms": "4 P at 2.44–2.45 Å", "ang_off_its_site": 0.0, "host_atoms_that_moved_over_0.3_bonds": 0, "Lowdin_charge_e": 0.32, "moment_added_to_the_cell_muB": 1.0, "guest's_Hirshfeld_moment_muB": 0.1, "charge_correction_eV": 0.07, "atoms": ["As 0.00 0.00 0.00", "P 0.00 2.44 0.00", "P 1.15 -0.81 2.00", "P 1.15 -0.81 -2.00", "P -2.31 -0.81 0.00", "Ga -0.02 0.02 -3.89", "Ga -0.02 0.02 3.89", "Ga 1.11 -3.19 1.93", "Ga 1.11 -3.19 -1.93", "Ga -1.13 3.16 -1.96", "Ga -1.13 3.16 1.96", "Ga -2.23 -3.19 0.00", "Ga 2.27 3.16 0.00", "Ga -3.36 0.02 1.96", "Ga -3.36 0.02 -1.96", "Ga 3.38 0.02 1.93", "Ga 3.38 0.02 -1.93"]}}, "run_times": ["r²SCAN relaxation of the host alone in the dipole's cell, with a search for lower electronic states, in our DFT code (576 atoms): 44 s on one H200.", "a search of a defect's sites and shapes, with the learned potential PET-MAD, 2 runs (576 atoms): 115 to 162 s each on 16 vCPUs (Intel Xeon).", "r²SCAN relaxation of the defect in the dipole's cell, with a search for lower electronic states, in our DFT code, 23 runs (576 atoms): 49 to 163 s each on one H100.", "relaxations with a learned potential, and not DFT, 10 runs (576 atoms): 3 to 5 s each on one shared H100.", "HSE06 single point of the defect in the dipole's cell, with a search for lower electronic states, in our DFT code, 4 runs (576 atoms): 108 to 112 s each on one H100.", "HSE06 single point of the host alone in the dipole's cell, with a search for lower electronic states, in our DFT code (576 atoms): 79 s on one H200.", "r²SCAN relaxation of carriers that the clean core traps, in the dipole's cell, with a search for lower electronic states, in our DFT code, 2 runs (576 atoms): 54 to 75 s each on one H200.", "HSE06 single point of carriers that the clean core traps, in the dipole's cell, with a search for lower electronic states, in our DFT code (576 atoms): 81 s on one H200.", "dielectric-dependent r²SCAN hybrid single point of the defect in the dipole's cell, with a search for lower electronic states, in our DFT code (576 atoms): 150 s on one H100.", "dielectric-dependent r²SCAN hybrid single point of the host alone in the dipole's cell, with a search for lower electronic states, in our DFT code (576 atoms): 105 s on one H200.", "r²SCAN relaxation of the host alone in the perfect supercell, with a search for lower electronic states, in our DFT code (576 atoms): 35 s on one H200.", "r²SCAN relaxation of the defect in the perfect supercell, with a search for lower electronic states, in our DFT code, 13 runs (576 atoms): 47 to 135 s each on one H100.", "HSE06 single point of the defect in the perfect supercell, with a search for lower electronic states, in our DFT code, 5 runs (576 atoms): 107 to 122 s each on one H100.", "HSE06 single point of the host alone in the perfect supercell, with a search for lower electronic states, in our DFT code (576 atoms): 79 s on one H200.", "dielectric-dependent r²SCAN hybrid single point of the defect in the perfect supercell, with a search for lower electronic states, in our DFT code (576 atoms): 141 s on one H100.", "dielectric-dependent r²SCAN hybrid single point of the host alone in the perfect supercell, with a search for lower electronic states, in our DFT code (576 atoms): 112 s on one H200."]}